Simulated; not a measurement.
{"title": "NH₂* + H* → NH* + H₂(g), at two bonded surface atoms (In–NH₂ and N–H) on InN(10-10)", "sort": "elimination from an adsorbed fragment", "process": "epitaxy on InN from the vapour, or its doping, pretreatment or contamination", "equation": "NH₂* + H* → NH* + H₂(g)", "surface": "InN(10-10): the unreconstructed m-plane. It is clean but for the reacting site. The site is two bonded surface atoms (In and N), of which the first bears NH₂ and the second H. In the equation, * marks a group on the surface.", "series": [{"series": "elimination from an adsorbed fragment, as the crystal changes (reaction: NH₂* + H* → NH* + H₂(g); face: (10-10); cover of the other sites: none; site: two bonded surface atoms)", "what_changes": "the crystal", "here": "InN, at two bonded surface atoms (In–NH₂ and N–H)"}, {"series": "elimination from an adsorbed fragment, as the reaction changes (crystal: InN; face: (10-10); cover of the other sites: none; site: two bonded surface atoms)", "what_changes": "the reaction", "here": "NH₂* + H* → NH* + H₂(g), at two bonded surface atoms (In–NH₂ and N–H)"}], "method": {"slab": "The slab has 6 atomic layers, and was built at the bulk's r²SCAN+rVV10 lattice constants. Its lowest two layers are held, as is the underside's ending of H. The top's reconstruction and cover were chosen, and weren't tested against others. For this record DFT relaxed all but the 48 held atoms of the slab's 116 (In₄₈N₄₉H₁₉), in a periodic cell of 14.15 by 11.41 Å at 90° (1.61 nm²) that is 25 Å high.", "dft": "Plane-wave PAW DFT in our DFT code, with a cutoff of 510 eV (around which the plane waves fade out), a 2×2 mesh of k-points shifted from Γ by 0.5 and 0.5 of a step, Gaussian smearing of 0.02 eV and a dipole correction. Each gas is one molecule in a box, at the same cutoff. Structures were converged on r²SCAN+rVV10's own forces, to 0.03 eV/Å unless a doubt says otherwise, by our optimiser, in which a learned potential only chooses the next point. Each energy is then a single point with a search for lower electronic states, magnetic ones included. The values in HSE06-D3(BJ), rev-vdW-DF2 and RPBE are such single points on r²SCAN+rVV10's structures, and not those methods' own minima or saddles. RPBE has no dispersion term, so can put a state that dispersion binds, as it does a large adsorbed molecule, far too high.", "search": "Paths were searched with the potential PET-MAD (PET-MAD-S 1.6, learned from r²SCAN without spin), with D3(BJ) added. From 4 choices of reacting atoms it relaxed 101 poses with the bonds half made, tried to climb from 9 of them to saddles, and drove the bonds from 10 other starts, and found 12 paths, repeats included. The choices were of these sorts: the group's H leaves with the other site's H; the group's H leaves with the other site's H, and its N atom bonds to that site. 3 of the lowest paths were then tried in DFT. The record gives one that runs downhill from the gas if there is one, and otherwise the lowest, preferring those without side reactions. Each saddle has a negative curvature in DFT, and was followed down on both sides. A lower path, or another reaction altogether, may exist.", "zero_point_terms": "They are harmonic, from the vibrations of 9 atoms at and around the reacting bonds, with all the others held. Each is for r²SCAN+rVV10's own states, and needn't suit a method whose value is between others.", "warnings": "The optimiser's points go through the program's interface for dynamics, which can warn of a trajectory's energy whenever the search jumps to an unrelated structure. A real change of electronic state at a given structure shows against its single point, and is then listed as a doubt."}, "known_errors": ["This sort of step hasn't been checked against measurements. Where 17 of our saddles' energies from the gas were set against experiments, mostly for small molecules on silicon and metals, r²SCAN+rVV10 was off by 0.38 eV on average (70% of their mean size), and too low in 16. On the same structures the error was 0.30 eV (55%) in rev-vdW-DF2, 0.28 eV (51%) in RPBE.", "In 94 random steps of this kind, a second search with two to four times the tries found a path more than 0.1 eV lower, or one with no barrier, in 6, where barriers averaged 1.0 eV. Six slower ones hadn't ended, and neither search can find a mechanism that wasn't among its routes.", "On our structures, mostly of non-metals, VASP's single points repeated 133 of r²SCAN+rVV10's barriers to 0.008 eV on average (1% of their mean size), and 159 reaction energies to 0.012 eV (1%). A finer k-mesh moved such values by under 0.01 eV on average (under 1%), and by 0.17 eV at most.", "Energies are electronic ones, extrapolated to no smearing, with no zero-point, thermal or entropy terms and no spin–orbit coupling. They hold for this slab and coverage, and the slab's size wasn't varied for this case."], "doubts": ["Some of these results are doubtful; see the notes after them."], "reacting_bonds": {"site_and_mechanism": "the group's H leaves with the other site's H, and its N atom bonds to that site", "bonds_to_form": ["H116–H113", "N114–N6"], "bonds_to_break": ["N114–H116", "N6–H113"]}, "outcome": "Three saddles were found on the path.", "values": [{"quantity": "barrier", "definition": "The energy of saddle 3 less that of the surface before the step. It's the path's largest rise from a minimum to a later saddle. The path itself starts 0.62 eV above the latter, and no barrier between those two was calculated.", "eV": {"r²SCAN+rVV10": 4.03, "HSE06-D3(BJ)": 4.1, "rev-vdW-DF2": 3.75, "RPBE": 3.9}, "agreement": "The slab's 3 methods with dispersion span 0.35 eV, or 9% of r²SCAN+rVV10's value.", "zero_point_term_to_add_eV": {"r²SCAN+rVV10": -0.23}}, {"quantity": "reverse barrier", "definition": "The energy of saddle 2 less that of intermediate 3. It's the largest such rise on the way back from the path's end.", "eV": {"r²SCAN+rVV10": 1.05, "HSE06-D3(BJ)": 1.32, "rev-vdW-DF2": 0.72, "RPBE": 0.7}, "agreement": "The slab's 3 methods with dispersion span 0.60 eV, or 57% of r²SCAN+rVV10's value.", "zero_point_term_to_add_eV": {"r²SCAN+rVV10": -0.04}}, {"quantity": "reaction energy", "definition": "The energy of the products apart less that of the surface before the step. It's negative where the step releases energy. The surface after was relaxed from this path's end, and may not be in its lowest form.", "eV": {"r²SCAN+rVV10": 3.93, "HSE06-D3(BJ)": 4.12, "rev-vdW-DF2": 3.37, "RPBE": 3.25}, "agreement": "The slab's 3 methods with dispersion agree on the sign, and span 0.75 eV, or 19% of r²SCAN+rVV10's value. RPBE, without dispersion, has the same sign as r²SCAN+rVV10.", "zero_point_term_to_add_eV": {"r²SCAN+rVV10": -0.34}}, {"quantity": "reaction energy before anything leaves", "definition": "The energy of the path's end less that of the surface before the step.", "eV": {"r²SCAN+rVV10": 3.82, "HSE06-D3(BJ)": 3.98, "rev-vdW-DF2": 3.3, "RPBE": 3.3}, "agreement": "The slab's 3 methods with dispersion agree on the sign, and span 0.68 eV, or 18% of r²SCAN+rVV10's value. RPBE, without dispersion, has the same sign as r²SCAN+rVV10.", "zero_point_term_to_add_eV": {"r²SCAN+rVV10": -0.28}}, {"quantity": "desorption energy of what leaves", "definition": "The energy of the products apart less that of the path's end. It includes the surface's relaxation afterwards, and no barrier to it was searched for.", "eV": {"r²SCAN+rVV10": 0.11, "HSE06-D3(BJ)": 0.14, "rev-vdW-DF2": 0.07, "RPBE": -0.05}, "agreement": "The slab's 3 methods with dispersion agree on the sign, and span 0.07 eV, or 64% of r²SCAN+rVV10's value. RPBE, without dispersion, has the opposite sign to r²SCAN+rVV10.", "zero_point_term_to_add_eV": {"r²SCAN+rVV10": -0.06}}], "rate_constants": {"about": "log₁₀ of rates in s⁻¹ over one saddle at one site, by harmonic transition-state theory. Each takes its method's energies, and r²SCAN+rVV10's quantum vibrations of the atoms that the zero-point terms cover, with those under 50 cm⁻¹ raised to that. The spread is that of the methods with dispersion. It isn't the whole error, since tunnelling, other paths, anharmonic motion and the other atoms' entropy are left out. None is given where a barrier is too low for the theory, or from a molecule that the method binds by under 3kT. They haven't been checked against measurements, and aren't rates of growth or etching.", "tables": [{"of": "From the surface before the step over saddle 3.", "rates": [{"celsius": 400, "log10_per_second": {"r²SCAN+rVV10": -15.7, "HSE06-D3(BJ)": -16.2, "rev-vdW-DF2": -13.6, "RPBE": -14.7}, "spread_in_decades": 2.6}, {"celsius": 550, "log10_per_second": {"r²SCAN+rVV10": -10.5, "HSE06-D3(BJ)": -10.9, "rev-vdW-DF2": -8.8, "RPBE": -9.6}, "spread_in_decades": 2.1}, {"celsius": 700, "log10_per_second": {"r²SCAN+rVV10": -6.8, "HSE06-D3(BJ)": -7.2, "rev-vdW-DF2": -5.4, "RPBE": -6.1}, "spread_in_decades": 1.8}]}, {"of": "Backwards from intermediate 3 over saddle 2. The molecule can desorb instead, so this doesn't rank gases by how readily they react.", "rates": [{"celsius": 400, "log10_per_second": {"r²SCAN+rVV10": 5.3, "HSE06-D3(BJ)": 3.3, "rev-vdW-DF2": 7.8, "RPBE": 7.9}, "spread_in_decades": 4.5}, {"celsius": 550, "log10_per_second": {"r²SCAN+rVV10": 6.7, "HSE06-D3(BJ)": 5.1, "rev-vdW-DF2": 8.7, "RPBE": 8.8}, "spread_in_decades": 3.6}, {"celsius": 700, "log10_per_second": {"r²SCAN+rVV10": 7.7, "HSE06-D3(BJ)": 6.3, "rev-vdW-DF2": 9.4, "RPBE": 9.5}, "spread_in_decades": 3.1}]}]}, "notes": ["Where two minima follow each other on the path, the saddle between them wasn't located. They can differ in conformation or in bonding."], "states": {"about": "All of these are r²SCAN+rVV10's, unless a key names another method. An atom's number is its place in the cell, and a bonded neighbour is any atom within about 1.3 times the sum of the covalent radii, which at a saddle can be a mere contact. Energies count from the surface before the step, with any arriving gas far away. An imaginary wavenumber is from DFT's curvature along a direction that the optimiser's model gave, so its size is a lower limit. Stiff vibrations are the harmonic ones above 1300 cm⁻¹, of the atoms around the reacting bonds alone. Atoms' moments are Hirshfeld's. A slab's gap and edges are those of the whole thin slab at its k-points, surface states and underside included, so they aren't the material's own. Those points omit Γ, so they can overstate even the slab's gap, and serve only to compare states. Where a molecule has no bound empty level, its LUMO is a state of its box. The dipole is the whole cell's, and is positive where its positive end is on top.", "in_order": [{"state": "the surface before the step", "is": "a minimum", "energy_eV": 0.0, "lengths_Å": {"H116–H113": 3.11, "N114–N6": 3.39, "N114–H116": 1.02, "N6–H113": 1.02}, "stiff_vibrations_per_cm": [1544, 3437, 3439, 3535], "bonded_neighbours_Å": {"N6": "H113 1.02, In27 2.16, In2 2.17, In26 2.18", "H113": "N6 1.02", "N114": "H116 1.02, H115 1.02, In2 2.24, In1 2.32", "H116": "N114 1.02"}, "bader_charges_e": {"N6": -1.41, "H113": 0.34, "N114": -1.24, "H116": 0.36}, "gap_eV": {"r²SCAN+rVV10": 1.12, "HSE06-D3(BJ)": 1.75}, "band_edges_from_the_vacuum_eV": {"r²SCAN+rVV10": {"highest_filled": -4.95, "lowest_empty": -3.83}, "HSE06-D3(BJ)": {"highest_filled": -5.3, "lowest_empty": -3.55}}, "dipole_e_Å": 0.87}, {"state": "the path's start", "is": "a minimum", "energy_eV": 0.62, "lengths_Å": {"H116–H113": 3.24, "N114–N6": 3.48, "N114–H116": 1.02, "N6–H113": 1.02}, "other_bonds_since_the_reactants": "In1–N114 parted"}, {"state": "saddle 1", "is": "a saddle", "energy_eV": 3.04, "lengths_Å": {"H116–H113": 2.36, "N114–N6": 1.87, "N114–H116": 1.02, "N6–H113": 1.03}, "angles_deg": {"N114–H116–H113": 70, "N6–H113–H116": 73, "H116–N114–N6": 101, "H113–N6–N114": 96}, "imaginary_wavenumber_per_cm": 777, "stiff_vibrations_per_cm": [1525, 3375, 3420, 3538], "bonded_neighbours_Å": {"N6": "H113 1.03, In27 2.20, In26 2.20", "H113": "N6 1.03", "N114": "H116 1.02, H115 1.02, In2 2.18", "H116": "N114 1.02"}, "bader_charges_e": {"N6": -0.98, "H113": 0.33, "N114": -0.94, "H116": 0.39}, "moments_muB": {"cell": 0.0, "In10": -0.23, "N6": 0.2, "N114": 0.15}, "gap_eV": {"r²SCAN+rVV10": 0.33, "HSE06-D3(BJ)": 0.5}, "dipole_e_Å": 0.96, "other_bonds_since_the_reactants": "In2–N14 formed, and In1–N114 and In2–N6 parted"}, {"state": "intermediate 1", "is": "a minimum", "energy_eV": 2.33, "lengths_Å": {"H116–H113": 2.26, "N114–N6": 1.46, "N114–H116": 1.02, "N6–H113": 1.03}, "other_bonds_since_the_reactants": "In2–N14 formed, and In1–N114 and In2–N6 parted"}, {"state": "saddle 2", "is": "a saddle", "energy_eV": 3.73, "lengths_Å": {"H116–H113": 2.86, "N114–N6": 1.43, "N114–H116": 1.02, "N6–H113": 1.7}, "angles_deg": {"N114–H116–H113": 70, "N6–H113–H116": 44, "H116–N114–N6": 109, "H113–N6–N114": 118}, "imaginary_wavenumber_per_cm": 1071, "stiff_vibrations_per_cm": [1611, 3388, 3461], "bonded_neighbours_Å": {"N6": "N114 1.43, In27 2.19, In26 2.19", "H113": "In10 1.91", "N114": "H115 1.02, H116 1.02, N6 1.43, In2 2.47", "H116": "N114 1.02"}, "bader_charges_e": {"N6": -0.81, "H113": -0.11, "N114": -0.75, "H116": 0.39}, "gap_eV": {"r²SCAN+rVV10": 0.61, "HSE06-D3(BJ)": 0.94}, "dipole_e_Å": 0.86, "other_bonds_since_the_reactants": "In2–N14 and In10–H113 formed, and In1–N114 and In2–N6 parted"}, {"state": "intermediate 2", "is": "a minimum", "energy_eV": 2.84, "lengths_Å": {"H116–H113": 4.14, "N114–N6": 1.43, "N114–H116": 1.02, "N6–H113": 3.83}, "other_bonds_since_the_reactants": "In2–N14 and In10–H113 formed, and In1–N114 and In2–N6 parted"}, {"state": "intermediate 3", "is": "a minimum", "energy_eV": 2.68, "lengths_Å": {"H116–H113": 2.99, "N114–N6": 1.51, "N114–H116": 1.02, "N6–H113": 3.36}, "stiff_vibrations_per_cm": [1598, 1671, 3413, 3497], "bonded_neighbours_Å": {"N6": "N114 1.51, In2 2.16, In26 2.17, In27 2.17", "H113": "In10 1.75", "N114": "H116 1.02, H115 1.02, N6 1.51, In2 2.30", "H116": "N114 1.02"}, "bader_charges_e": {"N6": -1.05, "H113": -0.39, "N114": -0.82, "H116": 0.4}, "gap_eV": {"r²SCAN+rVV10": 0.91, "HSE06-D3(BJ)": 1.53}, "dipole_e_Å": 0.67, "other_bonds_since_the_reactants": "In10–H113 formed, and In1–N114 parted"}, {"state": "saddle 3", "is": "a saddle", "energy_eV": 4.03, "lengths_Å": {"H116–H113": 0.84, "N114–N6": 1.5, "N114–H116": 1.63, "N6–H113": 2.75}, "angles_deg": {"N114–H116–H113": 155, "N6–H113–H116": 48, "H116–N114–N6": 94, "H113–N6–N114": 61}, "imaginary_wavenumber_per_cm": 275, "stiff_vibrations_per_cm": [1317, 2677, 3298], "bonded_neighbours_Å": {"N6": "N114 1.50, In26 2.12, In27 2.13, In2 2.19", "H113": "H116 0.84", "N114": "H115 1.03, N6 1.50, In2 2.20", "H116": "H113 0.84"}, "bader_charges_e": {"N6": -1.07, "H113": -0.25, "N114": -0.75, "H116": 0.2}, "gap_eV": {"r²SCAN+rVV10": 0.9, "HSE06-D3(BJ)": 1.45}, "dipole_e_Å": 0.5, "other_bonds_since_the_reactants": "In1–N114 parted"}, {"state": "the path's end", "is": "a minimum", "energy_eV": 3.82, "lengths_Å": {"H116–H113": 0.75, "N114–N6": 1.32, "N114–H116": 2.93, "N6–H113": 3.61}, "stiff_vibrations_per_cm": [1409, 3192, 4314], "bonded_neighbours_Å": {"N6": "N114 1.32, In26 2.15, In27 2.15", "H113": "H116 0.75", "N114": "H115 1.03, N6 1.32, In2 2.33", "H116": "H113 0.75"}, "bader_charges_e": {"N6": -0.79, "H113": -0.01, "N114": -0.57, "H116": 0.01}, "moments_muB": {"cell": 0.0, "N6": 0.19, "In2": -0.12, "N114": 0.12}, "gap_eV": {"r²SCAN+rVV10": 0.41, "HSE06-D3(BJ)": 0.65}, "dipole_e_Å": 0.62, "other_bonds_since_the_reactants": "In1–N114 and In2–N6 parted"}, {"state": "the surface after the step", "is": "a minimum", "lengths_Å": {"N114–N6": 1.32}, "stiff_vibrations_per_cm": [1412, 3196], "bonded_neighbours_Å": {"N6": "N114 1.32, In26 2.15, In27 2.16", "N114": "H115 1.03, N6 1.32, In2 2.33"}, "bader_charges_e": {"N6": -0.78, "N114": -0.56}, "moments_muB": {"cell": 0.0, "N6": 0.18, "N114": 0.12}, "gap_eV": {"r²SCAN+rVV10": 0.37, "HSE06-D3(BJ)": 0.6}, "band_edges_from_the_vacuum_eV": {"r²SCAN+rVV10": {"highest_filled": -4.55, "lowest_empty": -4.18}, "HSE06-D3(BJ)": {"highest_filled": -4.54, "lowest_empty": -3.94}}, "dipole_e_Å": 0.57, "other_bonds_since_the_reactants": "In1–N114 and In2–N6 parted"}, {"state": "the leaving gas", "is": "a molecule of H₂", "lengths_Å": {"H116–H113": 0.74}, "stiff_vibrations_per_cm": [4431], "bonded_neighbours_Å": {"H113": "H116 0.74", "H116": "H113 0.74"}, "bader_charges_e": {"H113": 0.0, "H116": 0.0}, "homo_lumo_gap_eV": {"r²SCAN+rVV10": 10.91, "HSE06-D3(BJ)": 11.49}}]}, "structures": {"about": "Positions in Å of the reacting groups and the atoms that hold them, with the vacuum along +z. The slab is periodic in its plane, so two bonded atoms may be printed a cell apart. The minima and saddles are r²SCAN+rVV10's.", "the path's start": "In2 5.31 2.78 14.93; N6 5.31 4.97 14.73; In10 5.31 8.72 14.49; In26 3.50 5.65 13.82; In27 7.12 5.65 13.82; H113 5.31 5.28 15.71; N114 5.31 2.27 16.94; H115 4.50 2.66 17.43; H116 6.12 2.65 17.43", "saddle 1": "In2 5.31 1.94 14.88; N6 5.31 5.31 15.02; In10 5.31 8.85 14.89; In26 3.49 5.75 13.86; In27 7.12 5.75 13.86; H113 5.31 5.97 15.80; N114 5.31 3.76 16.08; H115 4.48 3.93 16.66; H116 6.13 3.93 16.66", "saddle 2": "In2 5.31 2.00 14.93; N6 5.31 5.40 15.06; In10 5.31 8.70 15.04; In26 3.51 5.77 13.86; In27 7.10 5.77 13.86; H113 5.31 6.94 15.79; N114 5.31 4.26 15.92; H115 4.48 4.29 16.52; H116 6.13 4.29 16.52", "saddle 3": "In2 5.32 2.82 14.74; N6 5.24 4.99 14.53; In10 5.32 8.55 14.72; In26 3.42 5.71 13.73; In27 7.13 5.68 13.82; H113 5.52 7.00 16.40; N114 5.24 4.63 15.98; H115 4.26 4.69 16.29; H116 5.52 6.16 16.47", "the path's end": "In2 5.33 2.24 15.14; N6 5.26 5.17 14.83; In10 5.31 8.80 14.56; In26 3.44 5.71 13.82; In27 7.12 5.65 13.86; H113 5.44 7.86 17.22; N114 5.29 4.43 15.93; H115 4.36 4.43 16.36; H116 5.51 7.20 16.88"}, "notes_on_the_results": {"doubts": ["As relaxed, the surface differs from the surface as it was built and described: it has gained 1 In–N bond.", "The path's start lies 0.62 eV above the surface before the step. No path up to it was converged, so a higher saddle may lie there."]}, "run_times": ["relaxations with the learned potential PET-MAD and D3(BJ) (116 atoms): 141 s on 8 vCPUs (AMD EPYC).", "search for the step's paths with the learned potential PET-MAD and D3(BJ) (116 atoms): 2,142 s on 16 vCPUs (Intel Xeon).", "r²SCAN+rVV10 relaxation in our DFT code, with the learned potential PET-MAD choosing the steps, 2 runs (114 to 116 atoms): 89 to 651 s each on 16 vCPUs (AMD EPYC, Intel Xeon).", "r²SCAN+rVV10 single point in our DFT code, with a search for lower electronic states, 19 runs (114 to 116 atoms): 141 to 1,505 s each on 16 vCPUs (AMD EPYC, Intel Xeon).", "r²SCAN+rVV10 search for saddles and their ends in our DFT code, with the learned potential PET-MAD choosing the steps, 2 runs (116 atoms): 2,746 to 11,818 s each on 16 vCPUs (AMD EPYC, Intel Xeon).", "r²SCAN+rVV10 relaxation of a molecule in our DFT code, with the learned potential PET-MAD choosing the steps (2 atoms): 56 s on 8 vCPUs (Intel Xeon).", "r²SCAN+rVV10 single point of a molecule in our DFT code, with a search for lower electronic states (2 atoms): 23 s on 8 vCPUs (Intel Xeon).", "rev-vdW-DF2 single point of a molecule in our DFT code, with a search for lower electronic states (2 atoms): 26 s on 8 vCPUs (Intel Xeon).", "RPBE single point of a molecule in our DFT code, with a search for lower electronic states (2 atoms): 17 s on 8 vCPUs (Intel Xeon).", "HSE06-D3(BJ) single point of a molecule in our DFT code, with a search for lower electronic states (2 atoms): 15 s on 8 vCPUs (Intel Xeon).", "rev-vdW-DF2 single point in our DFT code, with a search for lower electronic states, 2 runs (116 atoms): 137 to 260 s each on 16 vCPUs (AMD EPYC, Intel Xeon).", "RPBE single point in our DFT code, with a search for lower electronic states, 2 runs (116 atoms): 121 to 341 s each on 16 vCPUs (AMD EPYC, Intel Xeon).", "HSE06-D3(BJ) single point in our DFT code, with a search for lower electronic states, 2 runs (116 atoms): 26 to 30 s each on one H100.", "rev-vdW-DF2 single points on 5 structures in our DFT code, with a search for lower electronic states (116 atoms): 2,822 s on 16 vCPUs (Intel Xeon).", "RPBE single points on 5 structures in our DFT code, with a search for lower electronic states (116 atoms): 1,682 s on 16 vCPUs (Intel Xeon).", "HSE06-D3(BJ) single points on 5 structures in our DFT code, with a search for lower electronic states (116 atoms): 151 s on one H100.", "r²SCAN+rVV10 force constants by finite differences in our DFT code, 7 runs (114 to 116 atoms): 898 to 14,333 s each on 16 vCPUs (AMD EPYC, Intel Xeon).", "r²SCAN+rVV10 force constants by finite differences in our DFT code (2 atoms): 50 s on 8 vCPUs (Intel Xeon)."]}